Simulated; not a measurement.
{"formula": "Na2TlVCl6", "space_group": "P1", "property": "band gap", "method": {"name": "HSE06, without phonons or spin–orbit coupling, but for the values that name the coupling", "program": "dft", "known_error": "In our tests on 44 magnetic insulators of 3d metals, HSE06 missed the measured gap, mostly an edge of absorption, by 0.7 eV on average, and was usually too wide."}, "notes": ["The least direct gap is taken within one spin.", "HSE06's band edges were sought on its k-mesh, at points where the ground state's bands lie at or near their edges, and where its own levels pointed to a narrower gap. So a place that symmetry doesn't fix is usually taken from those bands, and is only rough.", "Excitations within a partly filled d shell can absorb light far below this gap.", "That is with the moments along c, and is only an estimate, since a magnet's band edges may be other states in the two methods.", "Coordinates of k are in the reciprocal axes of the conventional cell.", "The remaining notes are on the crystal's structure and ground state.", "r²SCAN+U+rVV10 can choose the wrong magnetic order, or give one to a crystal that really has none.", "With a U, an order of the d orbitals can distort a crystal far more than it really does."], "caution": "The crystal's structure or ground state is in some doubt; see the notes after the results.", "structure": {"cell": {"a": 6.821, "b": 6.842, "c": 7.388, "alpha": 62.7, "beta": 62.82, "gamma": 60.38}, "sites": [["Na", "1a", 0, 0, 0], ["Na", "1a", 0.4747, 0.4745, 0.5735], ["Tl", "1a", 0.1902, 0.1883, 0.4254], ["V", "1a", 0.6669, 0.6667, 0.9979], ["Cl", "1a", 0.0364, 0.7271, 0.7867], ["Cl", "1a", 0.2885, 0.6362, 0.2328], ["Cl", "1a", 0.4523, 0.0301, 0.7831], ["Cl", "1a", 0.6389, 0.8377, 0.2326], ["Cl", "1a", 0.7375, 0.4486, 0.7806], ["Cl", "1a", 0.8327, 0.2883, 0.2349]], "relaxed_in": "r²SCAN+U+rVV10 (U = 1 eV on V)", "starting_structure": "a calculated one from the Alexandria database"}, "values": {"band_gap_eV": 2.62, "gap_type": "indirect", "valence_top_at": "zone-boundary point k = (0.5, 0.5, 0)", "conduction_bottom_at": "zone-boundary point k = (0, 0.5, 0)", "least_direct_gap_eV": 2.72, "least_direct_gap_at": "near k = (0.27, 0.46, −0.18)", "band_gap_with_spin_orbit_eV": 2.61, "sizes_of_the_largest_moments_within_atomic_spheres_μB": {"V": 1.76}}, "ground_state": {"method": "r²SCAN+U+rVV10", "program": "dft", "energy_above_hull_meV_per_atom": 50, "band_gap_eV": 1.36, "band_gap_with_spin_orbit_eV": 1.35, "magnetic_order": "ferromagnetic", "kind_of_order_is_decided_in_this_method": false}, "notes_on_the_results": {"notes": ["Both edges belong to the majority spin.", "The gap with spin–orbit coupling is HSE06's, less the 0.01 eV that the coupling takes from the gap in r²SCAN+U+rVV10 on this structure.", "The remaining notes are on the crystal's structure and ground state.", "The crystal's structure is within 0.1 Å of space group R3.", "The crystal's relaxation began in space group R3 with 10 atoms in the primitive cell, and didn't keep that symmetry.", "The magnetic order is undecided, since the lowest states are too close to rank with confidence.", "The gap depends on the order: in r²SCAN+U+rVV10 and on the same k-points, another state, with opposed spins and no net moment, has a gap that is 0.16 eV wider."]}, "run_times": {"this_property": ["HSE06 single point with band energies (10 atoms, 3×3×3 k-mesh, bands at 8 k-points, spin-polarised): 88 s on 16 vCPUs (Intel Xeon)."]}}